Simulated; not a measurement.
{"formula": "PtSb2", "space_group": "Pa-3", "property": "surface energy and work function", "of": {"face": "(1 1 0)", "terminations": ["Sb, with PtSb at 1.15 Å beneath it as cut", "PtSb, with Sb at 1.15 Å beneath it as cut"]}, "method": {"name": "r²SCAN on a slab", "program": "dft", "known_error": "In our r²SCAN tests, work functions were 0.2 eV too low on average and up to 0.7 (37 faces of 16 crystals), and five elements' mean surface energies within 21% of measurement; compounds' are untested."}, "notes": ["The surface stress is rough: in our test on one face of a metal, it went from 0.8 to 1.9 N/m with the mesh and the thickness.", "The cut breaks 11.7 Pt–Sb (2.70 Å) and 1.7 Sb–Sb (2.81 Å) bonds per nm², for the two new faces together.", "The slab's two sides differ, so its energy and stress are their means, and any pair of numbers is in the order of the terminations.", "The slab is bare and stoichiometric. A learned potential (PET-OMat) chose its cut and starting positions, from which r²SCAN relaxed it, with its middle held. A reconstruction may have been missed, and no other thickness was tried.", "The values leave out spin–orbit coupling."], "caution": "The crystal's structure or ground state is in some doubt; see the notes after the results.", "structure": {"cell": {"a": 6.504}, "sites": [["Pt", "4a", 0, 0, 0], ["Sb", "8c", 0.3755, 0.3755, 0.3755]], "relaxed_in": "r²SCAN", "starting_structure": "a measured one from the Crystallography Open Database", "slab": {"atoms": 36, "thickness_A": 13.8, "surface_cell": {"a": 6.5, "b": 9.2, "gamma": 90.0}}}, "values": {"mean_surface_energy_J_per_m2": 1.18, "work_function_eV": [4.6, 4.74], "mean_tensile_surface_stress_averaged_over_directions_N_per_m": 0.1, "outer_atoms_move_out_from_slab_middle_A": [{"Sb": {"least": 0.04, "greatest": 0.15}}, {"Pt": -0.32, "Sb": {"least": -0.13, "greatest": 0.03}}]}, "ground_state": {"method": "r²SCAN", "program": "dft", "energy_above_hull_meV_per_atom": 0, "magnetic_order": "none"}, "notes_on_the_results": {"notes": ["Another cut of this face gives 1.12 J/m².", "The remaining notes are on the crystal's structure and ground state.", "The ground state's bands, in r²SCAN, touch or overlap only slightly, and that functional can close a real gap."]}, "run_times": {"this_property": ["The learned potential PET-OMat, first guess at the structure, which DFT may not use (12 atoms): 11 s on 4 vCPUs (Intel Xeon).", "The learned potential PET-OMat, screening and relaxations of candidate slabs, 3 runs (at most 112 atoms): from 65 s (1 face) to 4.1 min (8 faces) on 16 vCPUs (AMD EPYC), summing to 6.2 min.", "r²SCAN relaxation in a fixed cell, 3 runs (cell with vacuum): from 39 s (24 atoms, 36 k-points, 5 steps) to 55 s (36 atoms, 24 k-points, 6 steps) on 16 vCPUs (AMD EPYC), summing to 2.4 min.", "r²SCAN relaxation in a fixed cell (36 atoms, 16 k-points, cell with vacuum, 5 steps): 74 s on 4 vCPUs (Intel Xeon 6975P-C).", "r²SCAN single point, 3 runs: from 38 s (12 atoms, 810 k-points) to 90 s (24 atoms, 81 k-points, cell with vacuum) on 4 vCPUs, summing to 3.1 min.", "r²SCAN single point, 3 runs: from 12 s (12 atoms, 810 k-points) to 2.3 min (36 atoms, 54 k-points, cell with vacuum) on 16 vCPUs, summing to 4.0 min.", "r²SCAN single point (36 atoms, 36 k-points, cell with vacuum): 3 s on one H100 GPU.", "r²SCAN single point with band energies (24 atoms, 81 k-points, bands at 16 k-points, cell with vacuum): 35 s on 16 vCPUs (AMD EPYC).", "Together these used 3.8 vCPU-hours and 3 s of an H100.", "These runs were for 4 cuts of its faces together."]}}